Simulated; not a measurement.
{"film": "amorphous In–Ga–Zn oxide (In:Ga:Zn = 2:2:1)", "defect": "one added H", "method": "Plane-wave PAW DFT in VASP 6.6.1, with the potentials In_d, Ga_d_GW, Zn, O and H, at 450 eV, in a periodic amorphous cell of about 72 metal atoms, made self-consistent at the one k-point (¼, ¼, ¼). Each run begins with a rough one in PBEsol, which in a charged cell gives a BRMIX warning, as it starts from neutral atoms. Every run is a single point at a structure that r²SCAN relaxed in our DFT code, in a cell that a learned potential had quenched. A defect's structure is a minimum from a search about one site. It needn't be the lowest there, nor its charge the stable one. The cell has one defect for about 100 O, and a uniform background cancels any charge. Its O are matched to the perfect film's by the least movement, which also names any vacant site, and a distance from the defect is from the nearest of that site and its H. r²SCAN and LAK are meta-GGAs, and HSE06 is a screened hybrid. A quadrupole coupling, as NMR sees it, is C_Q = eQV_zz/h, where V_zz is the largest principal value in size of the electric field gradient at the nucleus, with the atoms at rest and no spin. η is that tensor's asymmetry, from 0 to 1, and near 1 the sign of C_Q means little. Q is 2.85783 for ²H, −25.58 for ¹⁷O, 772 for ¹¹⁵In, 107 for ⁷¹Ga and 122 for ⁶⁷Zn, in mb (Pyykkö, Mol. Phys. 116, 1328, 2018), the last good to 8%. The cores are frozen, so their polarisation is left out. The atoms described are any H, any hydroxyl's O, the nearest metal to any H on metal and, where electrons are trapped, the nearby metal or pair of metals whose spheres gain most s electrons in r²SCAN. Beside an H, those must also match the metals that hold the electrons in our DFT code. If that leaves no O or no metal, the most changed one is added, which is that within 4 Å whose 1s level the defect moves most, up or down. In, Ga and Zn count as bonded to O within 2.65, 2.35 and 2.5 Å, and to H within 2.45, 2.2 and 2.25, and H to O within 1.3.", "film's_making": "The film is modelled by 8 cubic, periodic and stoichiometric cells of 168 atoms, with no surface and no hydrogen of their own. A learned potential cooled each from a melt, at 10 K/ps from 1,900 to 700 K, at no pressure. r²SCAN relaxed the cells to zero pressure, though a cube keeps a shear stress of about 1 GPa, and aged them: it put a vacancy (neutral, and +2) or a proton at each O, or a hydride beside each metal atom, relaxed, undid that and relaxed again, and kept any form that was over 0.04 eV lower with no O–O or metal–metal bond. A wider search can still find lower ones. A sputtered or ALD film isn't made so, and its structure may differ.", "known_errors": "Against PySCF's r²SCAN with all electrons in 11 small molecules, the gradients at In, Ga and Zn were on average 10 to 12% too small with the usual potentials, and 2 to 4% with semicore ones, which free the next s and p shells. With either they were about 4% too small at O, and 3% too large at H. In four cells of amorphous InGaZnO₄, semicore potentials raised In's by 10%, Ga's by 9% and Zn's by 4%. No value here is corrected for that. In five defects' cells with the usual potentials, a cutoff of 600 eV or four k-points moved an element's in r²SCAN by under 1% on average. No larger cell was tried, and no second code has repeated a film.", "lab_check": "Against seven measured couplings of Zn, Ga and O in crystalline oxides and hydroxides, r²SCAN's median miss was 20%, which misses our bar of 15%, LAK's 20% and HSE06's 18%. r²SCAN's were 20 to 26% too small at three Ga, 43% at the one Zn, and up to 17% too large at three O. With semicore potentials, which we tried afterwards, its median miss was 18%. We found none at In or H, or in a film.", "series": "Quadrupole couplings: added H atoms in amorphous In–Ga–Zn oxide (In:Ga:Zn = 2:2:1)", "cell": {"name": "cell 7, site 88", "atoms_with_no_defect": "In28 Ga28 Zn14 O98", "side_Å": 12.85, "film's_density_g/cm³": 5.88}, "charge": "−1", "hydrogen_is": "H on metal", "atoms_within_4_Å_of_the_defect_or_described_below,_by_their_numbers_in_this_cell,_xyz_in_Å": "H 168: 0.00 0.00 0.00; Zn 56: -0.24 0.50 1.55; In 8: -0.90 -1.01 -1.51; O 151: -2.04 -1.53 0.32; O 96: -0.62 1.02 -2.50; O 88: 0.87 -2.38 -1.23; O 131: 0.86 2.15 1.72; O 93: 2.96 0.08 0.73; O 113: -2.31 1.29 1.76; O 154: 0.58 -0.39 3.13; O 135: -1.30 3.00 -0.31; In 27: 2.87 -1.51 -0.62; Ga 42: 2.62 1.80 1.34; In 1: 0.40 2.86 -2.09; O 158: 2.34 -2.58 1.18; Ga 54: -0.15 3.57 1.07; Zn 62: -3.36 -0.36 1.63; O 117: -3.41 1.26 -1.07; O 98: -0.26 -1.54 -3.51; O 104: -2.16 -1.39 2.94; Ga 50: -1.99 -2.92 1.83; In 12: 0.69 -3.92 0.14; O 164: 2.42 2.26 -2.22; Ga 41: -3.15 2.42 0.39; O 115: -0.24 -3.46 1.98", "about_this_form": ["This form came from a search for H on metal, which usually isn't the lowest at this charge: in r²SCAN a hydroxyl beside a metal–metal bond is often lower.", "The film doesn't go back once this defect is undone, so its changes include a lasting rearrangement."], "nuclei": [{"nucleus": "²H of atom 168", "is": "an H on metal", "neighbours_(and_how_many_O_each_metal_has)": "Zn at 1.65 Å (3 O), In at 2.03 Å (5 O); nearest O at 2.57 and 2.77 Å", "C_Q_MHz": {"r²SCAN": 0.065, "LAK": 0.068, "HSE06": 0.068}, "η": {"r²SCAN": 0.17, "LAK": 0.17, "HSE06": 0.16}}, {"nucleus": "¹⁷O of atom 113", "is": "the most changed O within 4 Å", "neighbours_(and_how_many_O_each_metal_has)": "Ga at 1.91 Å (4 O), Ga at 1.96 Å (5 O), Zn at 1.96 Å (5 O), Zn at 2.23 Å (3 O)", "from_the_defect_Å": 3.18, "in_the_perfect_film": "Ga at 1.87 Å (4 O), Ga at 1.91 Å (5 O), Zn at 1.95 Å (4 O)", "moved_from_there_Å": 0.26, "in_the_perfect_film_in_r²SCAN": {"C_Q_MHz": 3.67, "η": 0.54}, "C_Q_MHz": {"r²SCAN": 1.68, "LAK": 1.59, "HSE06": 1.78}, "η": {"r²SCAN": 0.68, "LAK": 0.68, "HSE06": 0.65}}, {"nucleus": "⁶⁷Zn of atom 56", "is": "the nearest metal to an H on metal", "neighbours": "O at 1.98, 1.99 and 2.23 Å; H at 1.65 Å; nearest metal Ga at 3.10 Å", "from_the_defect_Å": 1.65, "in_the_perfect_film": "O at 1.90, 1.95 and 2.00 Å; nearest metal Zn at 2.92 Å", "moved_from_there_Å": 0.2, "in_the_perfect_film_in_r²SCAN": {"C_Q_MHz": 39.3, "η": 0.65}, "C_Q_MHz": {"r²SCAN": 16.4, "LAK": 16.6, "HSE06": 16.8}, "η": {"r²SCAN": 0.96, "LAK": 0.99, "HSE06": 0.99}}], "other_atoms_within_4_Å": {"columns": "the atom (and its neighbours), its distance from the defect in Å, C_Q in MHz in the perfect film in r²SCAN, the same here in r²SCAN, LAK and HSE06, and η here in r²SCAN", "rows": ["In 8 (5 O and 1 H, was 5 O) 2.03 -384 -188 -186 -200 0.54", "O 151 (InGa2Zn, was InZn2) 2.57 5.22 -3.04 -2.88 -3.18 0.85", "O 96 (In3Zn) 2.77 -2.71 -3.07 -2.90 -3.25 0.20", "O 88 (In4) 2.82 1.41 1.32 1.17 1.44 0.43", "O 131 (Ga2Zn) 2.88 5.99 4.98 4.66 5.15 0.90", "O 93 (In2Ga) 3.05 5.83 6.03 5.63 6.28 0.34", "O 154 (In3Zn) 3.20 -1.50 -1.68 -1.68 -1.64 0.76", "O 135 (InGa2Zn) 3.29 2.94 3.06 2.84 3.23 0.47", "In 27 (6 O) 3.30 -240 236 233 248 0.98", "Ga 42 (4 O) 3.45 -16.6 -17.6 -17.7 -18.5 0.92", "In 1 (6 O) 3.57 -149 156 153 165 0.89", "O 158 (In4) 3.68 -2.68 -2.58 -2.42 -2.72 0.33", "Ga 54 (5 O) 3.73 7.6 7.6 7.7 7.9 0.15", "Zn 62 (5 O, was 4 O) 3.75 -18.6 12.8 13.1 12.8 0.81", "O 117 (Ga2Zn) 3.79 5.34 5.26 4.92 5.44 0.37", "O 98 (In3) 3.85 4.28 4.48 4.12 4.74 0.04", "O 104 (InGa2Zn) 3.90 -2.88 -2.48 -2.37 -2.57 0.22", "Ga 50 (5 O, was 4 O) 3.98 15.8 8.2 8.3 8.5 0.88", "In 12 (6 O) 3.98 -170 149 148 156 0.95", "O 164 (InZn2) 3.98 4.89 4.82 4.46 5.00 0.26", "Ga 41 (5 O) 3.99 -21.3 -14.6 -14.7 -15.0 0.66", "O 115 (In2Ga) 3.99 4.17 3.83 -3.56 4.09 0.96"]}, "run_times": ["r²SCAN ground state, with core levels and field gradients, in VASP, 2 runs (168 to 169 atoms): 668 to 848 s each on 16 vCPUs (AMD EPYC, Intel Xeon).", "LAK ground state, with core levels and field gradients, in VASP (169 atoms): 971 s on 16 vCPUs (AMD EPYC).", "HSE06 ground state, with core levels and field gradients, in VASP (169 atoms): 3,121 s on 16 vCPUs (AMD EPYC)."]}